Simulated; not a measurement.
{"material": "Ni(111) on SnO₂(101) (rutile structure)", "family": "metal films on oxides and halides", "design": {"metal": "Ni(111)", "substrate": "SnO2(101)"}, "interface": "Ni(111) on SnO₂(101) (rutile structure)", "metal_structure": "fcc", "model": "A clean film on a clean face, at 0 K. It is strained to a common cell with at least six of its atoms to a layer, and never to a smaller one or a multiple of that, even where the two lattices match, so it usually meets the face at many different sites. The work of adhesion is the work to part them, or twice the metal's surface energy if that is less. The contact angle follows from it by the Young–Dupré equation.", "method": "r²SCAN+rVV10 with PAW at 450 eV, in the DFT code. The learned potential PET-MAD searched for the face's reconstruction and the film's placing, and DFT relaxed the lowest that it found, with the ceramic's lower half held and the film's outer layers rigid. There is no dipole correction. Each material's crystal and surface energy, and an insulator's band edges, were calculated once beforehand, and aren't among this design's timed runs.", "check_against_measurements": {"summary": "The work of adhesion was compared with published wetting, mostly read at second hand (Harding 1970, Ogino 1973, Li 1992, Gladkikh 2015, and others). Nearly all is of liquid drops, whose works were divided by 0.78, the median ratio of the liquids' measured tensions to the calculated surface energies. On 46 pairs, changes were 0.73 J/m² off, against 0.84 for predicting none, but changes of substrate alone were no better than predicting none, and Fe, Co and Ni on silica came out about 1 J/m² too low. So the least change is supported only for a change of metal. A single contact angle, fitted to all pairs, does better, at 0.60. Pairs that reacted in the laboratory were left out, though some are allowed here, such as Ti on MgO. The angle was not scored, and the height and the barrier are unchecked. Three pairs that were found later, on Y₂O₃ and BaTiO₃, were missed by 0.4 to 0.6 J/m², and leave those figures nearly as they are. Only 16 of the listed crystals were compared, so the rest are unchecked, as are films of Sb, Bi and compounds.", "properties": {"work of adhesion": {"bar": "missed, with an error in a change of 0.73 J/m² where at most 0.45 was allowed, and 73% of signs right where 80% were needed", "least_change_taken_as_resolved": "0.8 J/m²"}}, "failed": {"a work of adhesion's change between two substrates": "an error in a change of 0.68 J/m², against a bar of 0.45 and 0.60 for predicting no change"}}, "warnings": ["A barrier below about 1 eV may be no barrier at all, since r²SCAN's Fermi level stops near its own conduction edge, which lies up to 0.8 eV below HSE06's.", "The pair was screened for reactions by a potential with no spin, which can miss this metal's."], "work_of_adhesion_J_per_m2": 2.2, "work_to_part_J_per_m2": 2.2, "work_to_part_before_sides_relax_J_per_m2": 3.01, "work_to_part_by_PET_MAD_J_per_m2": 1.85, "contact_angle_degrees": 96, "metal_surface_energy_J_per_m2": 2.47, "ceramic_surface_energy_mean_of_both_faces_J_per_m2": 1.94, "first_layer_above_highest_ceramic_atom_angstrom": 1.48, "first_layer_to_nearest_ceramic_atom": {"Ni–O": {"least_angstrom": 1.89, "mean_angstrom": 2.26}, "Ni–Sn": {"least_angstrom": 2.59, "mean_angstrom": 2.86}}, "area_angstrom2": 81.5, "film_principal_strains": [0.011, -0.0319], "angle_as_laid_between_film_shortest_in_plane_bond_and_face_shortest_repeat_degrees": 0.0, "k_mesh": [5, 2, 1], "electron_barrier_with_HSE06_edges_eV": 0.1, "ceramic_HSE06_gap_on_its_mesh_eV": 2.92, "barrier_range_over_the_middle_atoms_eV": 0.51, "barrier_definition": "The bulk's HSE06 conduction edge, lined up on the electrostatic potential at the slab's middle atoms, less the slab's r²SCAN+rVV10 Fermi level. The range is the span of those atoms' line-ups. That span is between single sites of a thin, relaxed slab, and isn't the mean's error. In 101 test designs the innermost atoms alone moved the mean by at most about 0.25 eV.", "bulk_HSE06_and_r2SCAN_edges_seconds_on_16_CPUs": 33, "structure_relaxed_by_PET_MAD": {"cell_angstrom": [[0.0, 4.746, 0.0], [-17.168, 0.0, 0.0], [0.0, 0.0, 28.273]], "elements": ["O", "O", "O", "O", "O", "O", "Sn", "Sn", "Sn", "Sn", "Sn", "Sn", "O", "O", "O", "O", "O", "O", "O", "O", "O", "O", "O", "O", "Sn", "Sn", "Sn", "Sn", "Sn", "Sn", "O", "O", "O", "O", "O", "O", "O", "O", "O", "O", "O", "O", "Sn", "Sn", "Sn", "Sn", "Sn", "Sn", "O", "O", "O", "O", "O", "O", "O", "O", "O", "O", "O", "O", "Sn", "Sn", "Sn", "Sn", "Sn", "Sn", "O", "O", "O", "O", "O", "O", "Ni", "Ni", "Ni", "Ni", "Ni", "Ni", "Ni", "Ni", "Ni", "Ni", "Ni", "Ni", "Ni", "Ni", "Ni", "Ni", "Ni", "Ni", "Ni", "Ni", "Ni", "Ni", "Ni", "Ni", "Ni", "Ni", "Ni", "Ni", "Ni", "Ni", "Ni", "Ni", "Ni", "Ni", "Ni", "Ni", "Ni", "Ni", "Ni", "Ni", "Ni", "Ni", "Ni", "Ni", "Ni", "Ni", "Ni", "Ni", "Ni", "Ni", "Ni", "Ni", "Ni", "Ni", "Ni", "Ni", "Ni", "Ni", "Ni", "Ni", "Ni", "Ni", "Ni", "Ni"], "positions_angstrom": [[-4.739, 3.252, 5.5], [-10.462, 3.252, 5.5], [-16.184, 3.252, 5.5], [-1.878, 3.865, 5.5], [-7.601, 3.865, 5.5], [-13.323, 3.865, 5.5], [-0.64, 2.555, 6.372], [-6.362, 2.555, 6.372], [-12.085, 2.555, 6.372], [-3.501, 4.562, 6.372], [-9.223, 4.562, 6.372], [-14.946, 4.562, 6.372], [-2.35, 1.464, 7.063], [-8.072, 1.464, 7.063], [-13.795, 1.464, 7.063], [-5.211, 0.908, 7.063], [-10.933, 0.908, 7.063], [-16.656, 0.908, 7.063], [-0.832, 3.292, 8.25], [-6.555, 3.292, 8.25], [-12.278, 3.292, 8.25], [-3.694, 3.826, 8.251], [-9.416, 3.826, 8.251], [-15.139, 3.826, 8.251], [-2.504, 2.327, 8.975], [-8.227, 2.327, 8.975], [-13.949, 2.327, 8.975], [-5.366, 0.045, 8.975], [-11.088, 0.045, 8.975], [-16.811, 0.045, 8.975], [-1.295, 0.922, 9.797], [-7.017, 0.922, 9.797], [-12.74, 0.922, 9.797], [-4.156, 1.451, 9.797], [-9.879, 1.451, 9.797], [-15.601, 1.451, 9.797], [-5.456, 3.884, 10.853], [-11.18, 3.867, 10.878], [-16.91, 3.873, 10.861], [-2.594, 3.242, 10.852], [-8.325, 3.238, 10.868], [-14.047, 3.251, 10.865], [-4.296, 2.36, 11.61], [-10.004, 2.358, 11.67], [-15.75, 2.372, 11.637], [-1.437, 4.752, 11.638], [-7.162, 4.762, 11.627], [-12.873, 4.76, 11.631], [-0.242, 1.476, 12.513], [-5.999, 1.529, 12.406], [-11.693, 1.494, 12.532], [-3.113, 0.869, 12.472], [-8.866, 0.838, 12.506], [-14.55, 0.898, 12.468], [-4.318, 3.163, 13.491], [-10.087, 3.232, 13.583], [-15.834, 3.256, 13.515], [-1.531, 3.86, 13.504], [-7.172, 3.905, 13.491], [-12.95, 3.923, 13.519], [-0.377, 2.437, 14.348], [-6.053, 2.408, 14.278], [-11.836, 2.457, 14.35], [-3.261, -0.076, 14.299], [-8.838, -0.097, 14.392], [-14.674, -0.03, 14.305], [-2.049, 1.391, 15.202], [-7.852, 1.686, 14.945], [-13.664, 1.682, 15.126], [-5.062, 0.713, 14.909], [-10.925, 0.717, 15.413], [-16.35, 0.844, 15.169], [-7.426, 4.171, 16.794], [-22.48, 3.012, 16.749], [-11.727, 4.174, 16.59], [-9.543, 3.034, 16.819], [-7.456, 6.552, 16.749], [-22.441, 5.37, 16.735], [-16.11, 4.26, 16.659], [-13.94, 3.04, 16.546], [-11.649, 6.597, 16.845], [-9.558, 5.381, 16.79], [-20.348, 4.193, 16.818], [-18.183, 3.09, 16.798], [-16.078, 6.629, 16.773], [-13.833, 5.412, 16.761], [-20.308, 6.64, 16.751], [-18.275, 5.426, 16.793], [-8.203, 5.379, 18.771], [-23.207, 4.21, 18.771], [-12.484, 5.39, 18.788], [-10.361, 4.199, 18.777], [-8.18, 7.758, 18.796], [-23.227, 6.575, 18.754], [-16.796, 5.401, 18.768], [-14.622, 4.21, 18.67], [-12.496, 7.778, 18.688], [-10.325, 6.58, 18.821], [-21.08, 5.403, 18.785], [-18.932, 4.223, 18.806], [-16.751, 7.786, 18.749], [-14.629, 6.592, 18.764], [-21.085, 7.758, 18.777], [-18.93, 6.605, 18.806], [-8.952, 6.583, 20.772], [-6.806, 5.397, 20.772], [-13.244, 6.583, 20.772], [-11.098, 5.397, 20.772], [-8.952, 4.21, 20.772], [-6.806, 3.024, 20.772], [-17.536, 6.583, 20.772], [-15.39, 5.397, 20.772], [-13.244, 4.21, 20.772], [-11.098, 3.024, 20.772], [-21.827, 6.583, 20.772], [-19.681, 5.397, 20.772], [-17.536, 4.21, 20.772], [-15.39, 3.024, 20.772], [-21.827, 4.21, 20.772], [-19.681, 3.024, 20.772], [-7.521, 4.21, 22.773], [-22.543, 3.024, 22.773], [-11.813, 4.21, 22.773], [-9.667, 3.024, 22.773], [-7.521, 6.583, 22.773], [-22.543, 5.397, 22.773], [-16.105, 4.21, 22.773], [-13.959, 3.024, 22.773], [-11.813, 6.583, 22.773], [-9.667, 5.397, 22.773], [-20.397, 4.21, 22.773], [-18.251, 3.024, 22.773], [-16.105, 6.583, 22.773], [-13.959, 5.397, 22.773], [-20.397, 6.583, 22.773], [-18.251, 5.397, 22.773]]}, "structure_relaxed_by_DFT": {"cell_angstrom": [[0.0, 4.746, 0.0], [-17.168, 0.0, 0.0], [0.0, 0.0, 28.273]], "elements": ["O", "O", "O", "O", "O", "O", "Sn", "Sn", "Sn", "Sn", "Sn", "Sn", "O", "O", "O", "O", "O", "O", "O", "O", "O", "O", "O", "O", "Sn", "Sn", "Sn", "Sn", "Sn", "Sn", "O", "O", "O", "O", "O", "O", "O", "O", "O", "O", "O", "O", "Sn", "Sn", "Sn", "Sn", "Sn", "Sn", "O", "O", "O", "O", "O", "O", "O", "O", "O", "O", "O", "O", "Sn", "Sn", "Sn", "Sn", "Sn", "Sn", "O", "O", "O", "O", "O", "O", "Ni", "Ni", "Ni", "Ni", "Ni", "Ni", "Ni", "Ni", "Ni", "Ni", "Ni", "Ni", "Ni", "Ni", "Ni", "Ni", "Ni", "Ni", "Ni", "Ni", "Ni", "Ni", "Ni", "Ni", "Ni", "Ni", "Ni", "Ni", "Ni", "Ni", "Ni", "Ni", "Ni", "Ni", "Ni", "Ni", "Ni", "Ni", "Ni", "Ni", "Ni", "Ni", "Ni", "Ni", "Ni", "Ni", "Ni", "Ni", "Ni", "Ni", "Ni", "Ni", "Ni", "Ni", "Ni", "Ni", "Ni", "Ni", "Ni", "Ni", "Ni", "Ni", "Ni", "Ni"], "positions_angstrom": [[-4.739, 3.252, 5.5], [-10.462, 3.252, 5.5], [-16.184, 3.252, 5.5], [-1.878, 3.865, 5.5], [-7.601, 3.865, 5.5], [-13.323, 3.865, 5.5], [-0.64, 2.555, 6.372], [-6.362, 2.555, 6.372], [-12.085, 2.555, 6.372], [-3.501, 4.562, 6.372], [-9.223, 4.562, 6.372], [-14.946, 4.562, 6.372], [-2.35, 1.464, 7.063], [-8.072, 1.464, 7.063], [-13.795, 1.464, 7.063], [-5.211, 0.908, 7.063], [-10.933, 0.908, 7.063], [-16.656, 0.908, 7.063], [-0.832, 3.292, 8.25], [-6.555, 3.292, 8.25], [-12.278, 3.292, 8.25], [-3.694, 3.826, 8.251], [-9.416, 3.826, 8.251], [-15.139, 3.826, 8.251], [-2.504, 2.327, 8.975], [-8.227, 2.327, 8.975], [-13.949, 2.327, 8.975], [-5.366, 0.045, 8.975], [-11.088, 0.045, 8.975], [-16.811, 0.045, 8.975], [-1.295, 0.922, 9.797], [-7.017, 0.922, 9.797], [-12.74, 0.922, 9.797], [-4.156, 1.451, 9.797], [-9.879, 1.451, 9.797], [-15.601, 1.451, 9.797], [-5.46, 3.869, 10.836], [-11.18, 3.856, 10.852], [-16.909, 3.86, 10.844], [-2.596, 3.258, 10.834], [-8.324, 3.245, 10.85], [-14.046, 3.257, 10.847], [-4.285, 2.367, 11.619], [-9.998, 2.36, 11.661], [-15.74, 2.374, 11.646], [-1.426, 4.748, 11.646], [-7.157, 4.75, 11.631], [-12.864, 4.752, 11.631], [-0.227, 1.465, 12.504], [-5.997, 1.518, 12.382], [-11.691, 1.49, 12.498], [-3.103, 0.883, 12.456], [-8.869, 0.838, 12.477], [-14.541, 0.898, 12.452], [-4.362, 3.201, 13.482], [-10.093, 3.242, 13.541], [-15.827, 3.268, 13.505], [-1.546, 3.826, 13.482], [-7.193, 3.896, 13.493], [-12.943, 3.904, 13.5], [-0.364, 2.43, 14.352], [-6.084, 2.382, 14.259], [-11.817, 2.436, 14.331], [-3.257, -0.07, 14.296], [-8.879, -0.081, 14.378], [-14.649, -0.023, 14.298], [-2.021, 1.376, 15.172], [-7.861, 1.643, 14.935], [-13.623, 1.668, 15.102], [-5.012, 0.781, 14.912], [-10.84, 0.747, 15.306], [-16.319, 0.84, 15.148], [-7.393, 4.222, 16.838], [-22.448, 3.045, 16.828], [-11.681, 4.207, 16.614], [-9.508, 3.078, 16.819], [-7.422, 6.599, 16.787], [-22.411, 5.407, 16.784], [-16.07, 4.278, 16.702], [-13.896, 3.06, 16.581], [-11.631, 6.627, 16.851], [-9.534, 5.437, 16.844], [-20.312, 4.207, 16.882], [-18.141, 3.105, 16.853], [-16.054, 6.651, 16.798], [-13.818, 5.42, 16.8], [-20.284, 6.651, 16.76], [-18.244, 5.443, 16.82], [-8.168, 5.413, 18.808], [-23.191, 4.239, 18.816], [-12.448, 5.425, 18.821], [-10.325, 4.235, 18.812], [-8.162, 7.795, 18.823], [-23.192, 6.611, 18.8], [-16.759, 5.433, 18.8], [-14.587, 4.23, 18.726], [-12.451, 7.808, 18.724], [-10.295, 6.618, 18.845], [-21.045, 5.431, 18.82], [-18.896, 4.245, 18.846], [-16.728, 7.814, 18.793], [-14.597, 6.615, 18.797], [-21.052, 7.79, 18.822], [-18.905, 6.624, 18.834], [-8.914, 6.614, 20.819], [-6.768, 5.427, 20.819], [-13.206, 6.614, 20.819], [-11.06, 5.427, 20.819], [-8.914, 4.241, 20.819], [-6.768, 3.054, 20.819], [-17.498, 6.614, 20.819], [-15.352, 5.427, 20.819], [-13.206, 4.241, 20.819], [-11.06, 3.054, 20.819], [-21.79, 6.614, 20.819], [-19.644, 5.427, 20.819], [-17.498, 4.241, 20.819], [-15.352, 3.054, 20.819], [-21.79, 4.241, 20.819], [-19.644, 3.054, 20.819], [-7.484, 4.241, 22.821], [-22.506, 3.054, 22.821], [-11.776, 4.241, 22.821], [-9.63, 3.054, 22.821], [-7.484, 6.614, 22.821], [-22.506, 5.427, 22.821], [-16.068, 4.241, 22.821], [-13.922, 3.054, 22.821], [-11.776, 6.614, 22.821], [-9.63, 5.427, 22.821], [-20.36, 4.241, 22.821], [-18.214, 3.054, 22.821], [-16.068, 6.614, 22.821], [-13.922, 5.427, 22.821], [-20.36, 6.614, 22.821], [-18.214, 5.427, 22.821]]}, "run_times": ["search of a film's placings with PET-MAD (136 atoms): 211 s on 16 vCPUs (AMD EPYC).", "r²SCAN+rVV10 relaxation of a slab (136 atoms): 729 s on 60 vCPUs (AMD EPYC).", "r²SCAN+rVV10 relaxation of a slab, 4 runs (64 to 72 atoms): 179 to 851 s each on 16 vCPUs (AMD EPYC, Intel Xeon).", "r²SCAN+rVV10 levels of a slab (136 atoms): 169 s on 60 vCPUs (AMD EPYC)."]}